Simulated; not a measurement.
{"material": "amorphous SiO₂/largely crystalline HfO₂ with an oxide layer of 75% Ac and 25% Lu", "family": "dipole layers between amorphous silica and largely crystalline hafnia", "design": {"dopant": "Ac", "codopant": "Lu", "share": 25}, "added_cations_1e14_per_cm2": {"Ac": 5.44, "Lu": 1.81}, "method": "Learned potentials made this structure. NEP89 quenched the two films, and PET-MAD relaxed them, and then, with every mass set to 25 u, melted the middle of the stack at 5000 K, held it at 3200 K for 4.5 ps, cooled it to 1400 K in 9 ps and then to 100 K, and relaxed it. r²SCAN at 500 eV (PAW, Γ point, dipole correction) then relaxed it for up to 12 steps, towards 0.12 eV/Å. Atoms tagged 0 stayed where the potentials put them, and those tagged 2 moved as one body. The undoped stacks' and crystalline oxides' values were calculated beforehand in the DFT code, with the same PAW files. A threshold shift is the vacuum step of a blank, which is the same stack with a layer of HfO₂, less this stack's.", "check_against_measurements": "This method missed its check: for six elements, differences between mean shifts were 0.32 V off, where 0.25 was allowed and predicting no change gives 0.44. That supports a large change's direction, and not its size. The other quantities are unchecked. No measured shift was compared for Ac. No measured shift was compared for Lu.", "limits": "There is no silicon channel, gate metal or fixed charge, and the layer was put at the interface by hand. The potentials have no explicit long-range electrostatics. PET-MAD's energies favour large dipoles more than r²SCAN's do, so it probably exaggerates differences between layers. The slab's free faces can set its gap. The melt's height is fixed by an assumed volume for each oxide, which the added thickness mostly repeats.", "note": "This is one small glass. Its step scatters from glass to glass by 0.6 to 1.2 V, depending on the layer, so only the mean of many is a prediction. A state's shares are as the DFT code divides it among the atoms, and another division would give other shares.", "zero_of_the_shifts": "The blank only adds HfO₂ to HfO₂, which should shift nothing, yet its vacuum step lies 0.26 ± 0.05 V from that of the stack with no layer, for an unknown cause. So the zero of these shifts is unsure by about that much, and those from the blank were mostly more negative than the measured ones.", "threshold_shift_of_all_cells_V": {"mean": -0.499, "standard_error": 0.071, "cells": 128, "mean_from_the_stack_with_no_layer": -0.234}, "r2SCAN": {"vacuum_step_hafnia_less_silica_eV": -0.347, "slab_gap_eV": 3.819, "highest_filled_state_shares": {"O": 0.94, "Si": 0.0, "Hf": 0.02, "Ac": 0.02, "Lu": 0.02}, "lowest_empty_state_shares": {"O": 0.64, "Si": 0.3, "Hf": 0.01, "Ac": 0.04, "Lu": 0.0}, "threshold_shift_V": -0.401, "largest_force_left_eV_per_angstrom": 0.098, "dopants": {"Ac": {"effective_coordination_number": 5.62, "oxygen_bond_angstrom": 2.543, "share_of_its_oxygens_on_Si": 0.43, "share_of_its_oxygens_on_Hf": 0.52}, "Lu": {"effective_coordination_number": 5.69, "oxygen_bond_angstrom": 2.214, "share_of_its_oxygens_on_Si": 0.27, "share_of_its_oxygens_on_Hf": 0.64}}, "Si_O_Si_bridges": 44, "oxygens_on_one_Si": 8, "O_O_bonds": 0}, "structure_from_the_learned_potentials": {"cell_angstrom": [10.5, 10.5, 29.0], "elements": "O Si Si O Si Si O O O O O O O O Si Si O Si O O Si O Si O O O O O O O O O Si Si Si Si O Si O O O O O O O O O Si Si Si O O Si O Si Si Si O O Si O Si O O O O O O O O Si O O O O Hf O Hf Hf O O Hf O O Hf O O O O O O O O O Hf O O O O Hf Hf O Hf Hf Hf O O Hf O Hf O O Hf Hf Hf O Hf O Hf Hf O Hf O O O O O O O O O O O O Hf O O Hf O O Hf Hf O O Ac O Ac Ac O O Ac O O Ac O O O Lu O O Ac Lu O O", "tags": "00111101010010011110101010000111100000111001111110000100010111100000100121211221211121122222111212121221122221222221121211111112212111122221121211111111111111111111", "positions_angstrom": [[3.792, 8.636, 7.399], [7.759, 6.128, 5.666], [8.519, 0.975, 8.487], [4.57, 9.793, 12.151], [10.356, 8.778, 8.569], [1.334, 7.561, 11.005], [2.529, 9.743, 5.469], [4.204, 5.07, 9.585], [0.84, 8.974, 7.273], [9.529, 7.406, 8.615], [9.82, 1.981, 7.801], [0.315, 0.647, 5.781], [0.24, 7.172, 12.098], [5.934, 2.507, 5.375], [5.158, 8.145, 8.14], [3.793, 0.35, 13.24], [9.727, 6.324, 14.493], [3.184, 1.03, 8.775], [4.721, 8.994, 16.258], [5.305, 6.587, 7.757], [8.858, 10.481, 13.401], [7.894, 6.068, 7.277], [3.466, 5.428, 10.969], [7.062, 10.428, 5.329], [5.032, 2.056, 10.608], [6.581, 5.103, 5.217], [7.075, 1.338, 7.527], [5.059, 8.904, 5.092], [7.426, 7.683, 5.256], [4.95, 8.388, 9.759], [2.815, 9.986, 14.19], [2.718, 8.316, 11.466], [7.793, 4.035, 10.426], [0.003, 4.905, 5.804], [1.467, 10.311, 6.554], [2.9, 5.617, 5.598], [6.392, 8.9, 7.397], [5.436, 4.038, 5.683], [3.216, 3.888, 11.623], [0.807, 8.597, 9.866], [7.384, 0.978, 9.719], [0.161, 3.307, 5.651], [8.515, 2.015, 5.478], [7.148, 4.762, 11.702], [8.021, 9.174, 13.122], [6.77, 3.361, 9.329], [2.605, 2.262, 9.678], [9.25, 2.156, 12.398], [6.005, 1.876, 9.195], [7.073, 1.446, 5.909], [10.377, 5.223, 7.403], [4.625, 1.343, 8.107], [3.629, 8.592, 5.763], [8.753, 5.09, 9.606], [6.535, 8.962, 5.758], [9.963, 1.967, 6.181], [4.356, 5.309, 8.022], [8.068, 1.557, 13.485], [9.2, 5.596, 5.083], [3.468, 2.372, 11.024], [3.264, 10.307, 9.827], [3.912, 9.183, 10.778], [9.286, 10.043, 8.583], [1.372, 5.433, 5.13], [4.016, 4.548, 5.011], [2.956, 5.472, 7.224], [5.168, 4.098, 7.298], [2.117, 0.875, 7.628], [9.774, 0.616, 12.144], [3.246, 7.139, 5.191], [9.157, 5.873, 8.256], [0.931, 4.584, 15.992], [4.428, 7.475, 23.989], [4.886, 1.18, 14.067], [0.93, 10.289, 23.944], [6.109, 10.098, 19.858], [6.585, 4.074, 18.167], [0.93, 3.669, 22.454], [4.43, 8.921, 22.467], [8.242, 4.16, 15.735], [6.182, 5.084, 21.972], [2.936, 5.138, 19.709], [3.28, 5.104, 14.536], [6.305, 5.939, 14.351], [4.429, 3.668, 22.456], [0.602, 1.692, 16.56], [2.573, 6.583, 18.293], [6.182, 10.334, 21.982], [0.929, 5.035, 23.929], [7.927, 10.289, 23.943], [7.932, 5.036, 23.929], [2.68, 5.083, 21.973], [2.098, 1.548, 19.186], [10.144, 3.078, 13.377], [2.752, 10.326, 19.765], [7.927, 2.231, 23.985], [8.04, 9.054, 20.332], [7.927, 7.476, 23.987], [9.928, 1.717, 19.126], [6.179, 6.331, 23.559], [8.193, 7.808, 18.531], [4.428, 2.229, 23.987], [0.93, 8.923, 22.469], [0.992, 2.78, 18.173], [8.067, 2.567, 18.588], [2.68, 2.554, 22.171], [9.68, 7.808, 22.177], [7.929, 8.922, 22.468], [9.678, 10.335, 21.987], [6.158, 5.07, 19.889], [6.179, 7.808, 22.176], [2.679, 10.335, 21.984], [9.679, 6.33, 23.559], [9.678, 1.088, 23.568], [2.679, 6.331, 23.559], [9.487, 9.346, 18.085], [9.584, 5.178, 19.841], [0.929, 2.231, 23.983], [9.613, 10.37, 19.814], [6.179, 1.084, 23.566], [1.996, 6.063, 10.633], [2.687, 5.496, 16.498], [5.432, 3.458, 15.683], [4.809, 0.667, 18.827], [2.708, 4.011, 18.008], [2.096, 7.299, 15.591], [7.579, 0.986, 19.67], [9.678, 2.556, 22.173], [4.433, 10.287, 23.94], [2.711, 9.305, 18.049], [4.43, 5.035, 23.929], [4.459, 3.932, 20.343], [0.983, 4.308, 20.124], [0.917, 9.52, 20.298], [4.301, 7.928, 17.971], [9.68, 5.083, 21.971], [6.178, 2.556, 22.172], [7.928, 3.67, 22.454], [2.68, 7.809, 22.177], [4.347, 9.079, 20.348], [6.463, 5.084, 16.272], [2.679, 1.086, 23.566], [4.68, 6.288, 16.667], [0.929, 7.475, 23.988], [4.218, 7.657, 14.353], [9.938, 6.614, 18.51], [8.187, 6.833, 12.922], [5.351, 1.088, 16.468], [4.741, 6.375, 19.482], [7.794, 6.336, 19.902], [1.124, 9.602, 16.157], [8.003, 3.811, 20.335], [7.695, 6.654, 16.944], [5.271, 3.915, 13.396], [4.322, 6.117, 12.106], [6.254, 8.617, 18.467], [9.618, 3.977, 18.148], [9.605, 5.616, 16.503], [7.713, 1.624, 16.839], [3.029, 1.448, 12.265], [1.041, 5.118, 13.564], [9.29, 2.202, 15.451], [8.831, 2.903, 11.037], [9.693, 0.01, 14.785]]}, "structure_after_r2SCAN": {"cell_angstrom": [10.5, 10.5, 29.0], "elements": "O Si Si O Si Si O O O O O O O O Si Si O Si O O Si O Si O O O O O O O O O Si Si Si Si O Si O O O O O O O O O Si Si Si O O Si O Si Si Si O O Si O Si O O O O O O O O Si O O O O Hf O Hf Hf O O Hf O O Hf O O O O O O O O O Hf O O O O Hf Hf O Hf Hf Hf O O Hf O Hf O O Hf Hf Hf O Hf O Hf Hf O Hf O O O O O O O O O O O O Hf O O Hf O O Hf Hf O O Ac O Ac Ac O O Ac O O Ac O O O Lu O O Ac Lu O O", "tags": "00111101010010011110101010000111100000111001111110000100010111100000100121211221211121122222111212121221122221222221121211111112212111122221121211111111111111111111", "positions_angstrom": [[3.792, 8.636, 7.399], [7.759, 6.128, 5.666], [8.516, 0.978, 8.517], [4.738, 9.922, 12.046], [10.366, 8.792, 8.578], [1.504, 7.602, 10.903], [2.529, 9.743, 5.469], [4.348, 4.96, 9.561], [0.84, 8.974, 7.273], [9.544, 7.414, 8.602], [9.82, 1.981, 7.801], [0.315, 0.647, 5.781], [0.474, 7.031, 11.958], [5.934, 2.507, 5.375], [5.158, 8.145, 8.14], [4.04, 0.504, 13.166], [10.154, 6.42, 14.411], [3.181, 1.065, 8.777], [5.325, 9.121, 16.067], [5.305, 6.587, 7.757], [9.201, 10.48, 13.227], [7.894, 6.068, 7.277], [3.607, 5.501, 10.88], [7.062, 10.428, 5.329], [5.059, 2.171, 10.565], [6.581, 5.103, 5.217], [7.075, 1.338, 7.527], [5.059, 8.904, 5.092], [7.426, 7.683, 5.256], [4.995, 8.426, 9.744], [3.184, 10.13, 14.198], [2.801, 8.42, 11.479], [7.917, 3.944, 10.357], [0.003, 4.905, 5.804], [1.467, 10.311, 6.554], [2.9, 5.617, 5.598], [6.392, 8.9, 7.397], [5.436, 4.038, 5.683], [3.227, 4.003, 11.582], [0.847, 8.652, 9.849], [7.344, 0.936, 9.712], [0.161, 3.307, 5.651], [8.515, 2.015, 5.478], [7.335, 4.605, 11.682], [8.346, 9.187, 12.928], [6.871, 3.335, 9.246], [2.62, 2.312, 9.666], [9.534, 2.142, 12.184], [6.011, 1.893, 9.178], [7.073, 1.446, 5.909], [10.377, 5.223, 7.403], [4.625, 1.343, 8.107], [3.629, 8.592, 5.763], [8.806, 5.095, 9.598], [6.535, 8.962, 5.758], [9.963, 1.967, 6.181], [4.356, 5.309, 8.022], [8.382, 1.542, 13.291], [9.2, 5.596, 5.083], [3.499, 2.482, 10.999], [3.278, 10.336, 9.804], [3.987, 9.263, 10.76], [9.295, 10.052, 8.593], [1.372, 5.433, 5.13], [4.016, 4.548, 5.011], [2.956, 5.472, 7.224], [5.168, 4.098, 7.298], [2.117, 0.875, 7.628], [10.106, 0.616, 11.952], [3.246, 7.139, 5.191], [9.157, 5.873, 8.256], [1.407, 4.688, 16.048], [5.056, 7.78, 23.835], [5.162, 1.4, 13.871], [1.559, 10.595, 23.79], [6.73, 10.373, 19.719], [7.137, 4.267, 18.045], [1.558, 3.975, 22.3], [5.059, 9.226, 22.313], [8.706, 4.275, 15.618], [6.811, 5.39, 21.819], [3.515, 5.343, 19.575], [3.655, 5.228, 14.488], [6.67, 6.018, 14.223], [5.058, 3.974, 22.302], [0.948, 1.932, 16.189], [3.155, 6.814, 18.243], [6.81, 10.64, 21.829], [1.558, 5.34, 23.775], [8.556, 10.594, 23.79], [8.56, 5.341, 23.775], [3.309, 5.388, 21.819], [2.644, 1.619, 18.524], [10.394, 3.146, 13.106], [3.396, 10.619, 19.529], [8.556, 2.536, 23.831], [8.651, 9.303, 20.175], [8.556, 7.781, 23.834], [10.522, 1.933, 18.848], [6.807, 6.636, 23.405], [8.74, 8.036, 18.383], [5.056, 2.534, 23.833], [1.558, 9.228, 22.316], [1.475, 3.017, 17.756], [8.616, 2.779, 18.44], [3.309, 2.86, 22.018], [10.308, 8.114, 22.024], [8.558, 9.227, 22.314], [10.307, 10.64, 21.834], [6.774, 5.312, 19.735], [6.807, 8.113, 22.022], [3.308, 10.641, 21.831], [10.307, 6.635, 23.405], [10.306, 1.393, 23.414], [3.308, 6.636, 23.405], [10.064, 9.57, 17.939], [10.191, 5.423, 19.691], [1.558, 2.536, 23.83], [10.218, 10.631, 19.649], [6.808, 1.389, 23.412], [2.266, 6.241, 10.327], [3.14, 5.737, 16.438], [5.901, 3.565, 15.59], [5.398, 0.975, 18.77], [3.233, 4.232, 17.908], [2.516, 7.484, 15.562], [8.229, 1.255, 19.634], [10.307, 2.861, 22.02], [5.062, 10.592, 23.787], [3.391, 9.496, 17.908], [5.059, 5.34, 23.776], [5.081, 4.193, 20.211], [1.577, 4.575, 20.046], [1.545, 9.843, 20.135], [4.921, 8.117, 17.811], [10.309, 5.388, 21.818], [6.806, 2.861, 22.019], [8.557, 3.976, 22.301], [3.309, 8.114, 22.023], [4.981, 9.36, 20.213], [6.909, 5.201, 16.128], [3.308, 1.391, 23.413], [5.149, 6.442, 16.517], [1.558, 7.781, 23.834], [4.62, 7.764, 14.224], [10.501, 6.845, 18.319], [8.544, 6.81, 12.803], [5.777, 1.14, 16.33], [5.403, 6.618, 19.284], [8.407, 6.596, 19.778], [1.519, 9.786, 16.11], [8.616, 4.068, 20.192], [8.146, 6.804, 16.872], [5.491, 3.965, 13.315], [4.469, 6.215, 11.981], [6.853, 8.947, 18.277], [10.14, 4.206, 18.037], [10.036, 5.772, 16.401], [8.161, 1.745, 16.771], [3.124, 1.54, 12.246], [1.409, 5.124, 13.53], [9.561, 2.259, 15.22], [9.012, 2.783, 10.79], [10.019, 0.042, 14.616]]}, "run_times": ["melt and quench of 2 cells with the learned potential PET-MAD, 64 runs (164 atoms): 3,224 to 7,169 s each on 4 vCPUs (AMD EPYC, Intel Xeon).", "r²SCAN relaxation, 128 runs (164 atoms): 343 to 2,541 s each on 16 vCPUs (AMD EPYC, Intel Xeon).", "HSE06 single point, 4 runs (164 atoms): 760 to 2,092 s each on 16 vCPUs (AMD EPYC, Intel Xeon)."]}